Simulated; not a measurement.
{"formula": "InSbSe", "space_group": "Pm", "property": "Bader charges", "method": {"name": "r²SCAN+rVV10, with Bader's analysis of the density", "program": "our DFT code", "known_error": "In our tests on over 100 crystals, our DFT code's and VASP's mean charges of an element differed by 0.01 e in the median, and by about 0.3 e at most, in perchlorates, where our DFT code's match a calculation with all the electrons."}, "notes": ["A Bader charge is not an oxidation state: in a salt it's usually smaller, and in an alloy it also counts how the atoms share the space.", "Our own script averages the atoms' charges, and gives any maximum of the density on a bond between two like atoms of a non-metal or metalloid to those atoms.", "The values leave out spin–orbit coupling.", "The remaining notes are on the crystal's structure and ground state.", "Without spin–orbit coupling, a narrow gap in r²SCAN+rVV10 of a compound of Sb, Te, Hg or Tl can be too wide as well as too narrow."], "structure": {"cell": {"a": 6.799, "b": 4.073, "c": 7.56, "beta": 106.9}, "sites": [["In", "1a", 0, 0, 0], ["In", "1b", 0.4662, 0.5, 0.0224], ["Sb", "1a", 0.2001, 0, 0.3854], ["Sb", "1b", 0.4986, 0.5, 0.401], ["Se", "1a", 0.5966, 0, 0.8639], ["Se", "1b", 0.0806, 0.5, 0.8069]], "relaxed_in": "r²SCAN+rVV10", "starting_structure": "a calculated one from the Alexandria database"}, "values": {"mean_charges_e": {"In": 0.84, "Sb": -0.04, "Se": -0.79}, "mean_basin_volumes_Å3": {"In": 23.6, "Sb": 41.2, "Se": 35.0}}, "ground_state": {"method": "r²SCAN+rVV10", "program": "our DFT code", "energy_above_hull_meV_per_atom": 28, "magnetic_order": "none"}, "run_times": {"this_property": ["Our DFT code, r²SCAN+rVV10 single point with Bader charges (6 atoms, 200 k-points): 17 s on 4 vCPUs (AMD EPYC)."]}}